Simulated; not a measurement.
{"formula": "Ac2Pu2O7", "space_group": "Fd-3m", "property": "effective masses", "method": {"name": "r²SCAN without spin–orbit coupling or phonons, as the bare bands' conductivity masses, averaged over each edge's carriers at 300 K", "program": "The DFT code and BoltzTraP2 26.3.1"}, "notes": ["The distance to the next band is the least at one k-point, among the states within 0.1 eV of the edge.", "The masses are averaged over magnetic domains.", "A density-of-states mass is that of one band with both spins which would hold as many carriers.", "The moments are held in their order, which a real crystal may have lost at 300 K. Another order, even of nearly the same energy, can halve or double a heavy mass.", "In reality an actinide's 5f bands are much changed by spin–orbit coupling and by correlation, which are left out, so the figures for any edge that is made of them are only a rough guide.", "The remaining notes are on the crystal's structure and ground state.", "A partly filled 5f shell has several states in r²SCAN, and a calculation can end in one that is up to 0.1 eV per atom above the lowest, with another gap and another ranking of the magnetic orders.", "r²SCAN puts the filled 5f levels of plutonium too high and the empty ones too low, so the real gap may be much wider than r²SCAN's, as it was by 1.5 to 2 eV in our tests of three dioxides.", "With spin–orbit coupling a gap in r²SCAN is usually too narrow, so it needn't be nearer the real one than the gap without.", "r²SCAN can choose the wrong magnetic order, or give one to a crystal that really has none."], "caution": "Some of these results are doubtful; see the notes after them.", "structure": {"origin_choice": 2, "cell": {"a": 11.349}, "sites": [["Ac", "16c", 0, 0, 0], ["Pu", "16d", 0.5, 0.5, 0.5], ["O", "8a", 0.125, 0.125, 0.125], ["O", "48f", 0.412, 0.125, 0.125]], "relaxed_in": "r²SCAN", "starting_structure": "a calculated one from the Alexandria database"}, "values": {"electron_mass_mₑ": 12, "electron_density_of_states_mass_mₑ": 8.8, "effective_density_of_conduction_states_at_300_K_per_cm3": 6.6e+20, "conduction_bottom_at": "Γ", "distance_to_the_next_conduction_band_of_its_spin_eV": 0.04, "distance_to_the_conduction_bottom_of_the_other_spin_eV": 0.29, "hole_mass_mₑ": 14, "hole_density_of_states_mass_mₑ": 9.6, "effective_density_of_valence_states_at_300_K_per_cm3": 7.4e+20, "valence_top_at": "L", "distance_to_the_next_valence_band_of_its_spin_eV": 0.0, "distance_to_the_valence_top_of_the_other_spin_eV": 0.33}, "ground_state": {"method": "r²SCAN", "program": "dft", "energy_above_hull_meV_per_atom": 0, "magnetic_order": "ferrimagnetic", "kind_of_order_is_decided_in_this_method": false}, "notes_on_the_results": {"notes": ["The conduction band comes within 0.02 eV of its bottom at L too.", "Two bands of one spin meet at the valence top, to within 5 meV.", "HSE06 puts the valence top at Γ, so the holes' masses may differ from these.", "The gap of these bands, 0.98 eV, is well under HSE06's, 3.11, so their edges may be other states than the real ones, or have other shapes.", "A check of the slopes at some points suggests that the interpolation makes the electrons about 10% too heavy.", "The remaining notes are on the crystal's structure and ground state.", "The ground state's moments on plutonium are the spins alone, without the orbital moments that spin–orbit coupling brings. The real moments on plutonium, and their order, may be quite different, or they may vanish.", "The magnetic order is undecided, since the lowest states are too close to rank with confidence.", "The gap depends on the order: in r²SCAN and on the same k-points, another state, with opposed spins and no net moment, has a gap that is 0.15 eV narrower.", "In its magnetic order, a distortion shifts atoms by up to 0.02 Å, which is averaged out in the structure that is given."], "on_the_method": {"known_error": "We have no test on magnets or on bands as narrow as its electrons' and holes', whose masses depend strongly on the functional, and whose real carriers often hop as small polarons."}}, "run_times": {"this_property": ["r²SCAN single point with band energies, 6 runs (22 atoms, 128 k-points, spin-polarised): from 51 s (bands at 19 k-points) to 4.9 min (bands at 320 k-points) on 16 vCPUs (Intel Xeon), summing to 15 min.", "BoltzTraP2, band interpolation and Boltzmann transport (22 atoms, 18 bands, 176 irreducible k-points): 8 s on 4 vCPUs (Intel Xeon).", "Together these used 4.1 vCPU-hours."]}}